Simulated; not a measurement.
{"fragment": "Br2", "formula": "Br2", "face": "TiSi(210)", "about": "Part of a network of reactions for the thermal atomic layer deposition of TiSi on itself. The slab was cut from the crystal at rev-vdW-DF2's lattice (a = 6.520, b = 3.632, c = 4.994 Å), and is 8.2 Å thick, with its lowest 56% of atoms held and Si outermost. In rev-vdW-DF2 it had the lowest surface energy of 38 endings of 9 low-index faces that aren't polar, each in its smallest cell, at chemical potentials midway between those of the film's equilibria with its two neighbouring solids. In rev-vdW-DF2's tests of this slab with Cl, CO and an adatom, a finer k-mesh than the energies' moved an energy of adsorption by up to 0.005 eV (0.3%), a wider cell (where the site was the same) by 0.006 eV (0.4%), and more held layers by 0.03 eV (1.6%), where the percentages are of those energies' mean size.", "method": "Plane-wave PAW DFT. rev-vdW-DF2 made the structures and vibrations, from starts that learned potentials proposed, and r²SCAN+rVV10, optB88-vdW and RPBE are single points on those structures. optB88-vdW is close kin to rev-vdW-DF2, so their agreement shows little, and RPBE has no dispersion, so it binds large fragments too weakly. A star marks what is adsorbed. Each fragment is alone in its cell on a clean face, where a film that grows is crowded and rough. Energies are electronic, with no zero-point energy unless they say so. The slab is Ti32Si32, with its lowest 36 atoms held, in a cell of 0.97 nm² by 22.5 Å, with a dipole correction. Its k-mesh is 2×2 shifted for structures and 3×3 shifted for energies, which are extrapolated from a Gaussian smearing of 0.2 eV. Each energy had a search for lower electronic states. rev-vdW-DF2's also tested for a magnet, and the other methods have spin only where it found one. Free molecules and solids were relaxed in rev-vdW-DF2 too, in cells and meshes of their own, and each method has one cutoff for them and the slab. Atoms count as bonded within 1.22 times the sum of their covalent radii plus 0.1 Å, and hollows of different stacking aren't told apart. Wavenumbers are with the slab held still, so by the reduced mass the stretch of a bond to one of its atoms is too low, by up to about half where that atom is much the lighter.", "search": "The learned potential PET-MAD relaxed 40 starts, which were made by docking it at random sites. Another learned potential relaxed 48 more starts. DFT relaxed 2 of the proposed structures.", "known_errors": ["Against 9 binding energies of H, O and small molecules on Ru, Rh and Ir, derived from measurements, the mean absolute error was 0.33 eV (29% of the mean size) in rev-vdW-DF2, 0.49 (43%) in r²SCAN+rVV10, 0.33 (29%) in optB88-vdW and 0.29 (25%) in RPBE. In rev-vdW-DF2, all of them were too strong. RPBE's error is mostly that of NH₃ and two alkanes, which it binds too weakly or not at all. In rev-vdW-DF2, 7 differences between them of over 0.2 eV (0.61 on average) were 25% off, and 100% had the right sign. So rev-vdW-DF2 missed our pass mark (0.2 eV and 25%, with differences under 50% off and 85% right in sign). Trends between faces are barely tested. No measured case had a halogen, a precursor or a large ligand, or was on Mo or a compound.", "A random 75 early fragments were searched again, about three times as hard and from another seed. In rev-vdW-DF2 that found a state over 0.1 eV lower (3% of a mean formation energy) in 6 of them, by at most 0.8 eV. The larger ones among them had had about 50 to 65 starts on PET-MAD, where later ones have 112."], "first_starts_that_became_something_else_on_PET-MAD": {"2 Br*": 40}, "outcome": "No minimum was found in which it stays whole. In rev-vdW-DF2 the lowest of its starts relaxed to 2 Br*.", "run_times": ["a search for a fragment's poses with the learned potential PET-MAD (66 atoms): 105 s on 16 vCPUs (AMD EPYC).", "relaxations with a learned potential, and not DFT (66 atoms): 8 s on one shared H100.", "rev-vdW-DF2 relaxation of a slab, 3 runs (64 to 66 atoms): 52 to 80 s each on 16 vCPUs (Intel Xeon).", "rev-vdW-DF2 single point on a slab, with a search for lower electronic states, 2 runs (64 atoms): 15 to 281 s each on 16 vCPUs (AMD EPYC, Intel Xeon).", "r²SCAN+rVV10 single point on a slab, with a search for lower electronic states (64 atoms): 273 s on 16 vCPUs (Intel Xeon).", "optB88-vdW single point on a slab, with a search for lower electronic states (64 atoms): 37 s on 16 vCPUs (Intel Xeon).", "RPBE single point on a slab, with a search for lower electronic states (64 atoms): 58 s on 16 vCPUs (Intel Xeon)."]}